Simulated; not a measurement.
{"formula": "KFePdO4", "space_group": "P2/m", "property": "Bader charges", "method": {"name": "r²SCAN+U (U = 2.5 eV on Fe), with Bader's analysis of the density", "program": "our DFT code", "known_error": "In our tests on over 100 crystals, our DFT code's and VASP's mean charges of an element differed by 0.01 e in the median, and by about 0.3 e at most, in perchlorates, where our DFT code's match a calculation with all the electrons."}, "notes": ["Sites are numbered by element in the order of the structure's list, and are given only where an element's atoms differ by 0.05 e or more.", "A Bader charge is not an oxidation state: in a salt it's usually smaller, and in an alloy it also counts how the atoms share the space.", "Our own script averages the atoms' charges, and gives any maximum of the density on a bond between two like atoms of a non-metal or metalloid to those atoms.", "The remaining notes are on the crystal's structure and ground state.", "In our tests on oxides, the gap in r²SCAN with a U missed measured ones by 0.5 eV on average, and was about as often too wide as too narrow.", "r²SCAN+U can choose the wrong magnetic order, or give one to a crystal that really has none."], "structure": {"cell": {"a": 5.227, "b": 3.055, "c": 6.494, "beta": 106.03}, "sites": [["K", "1a", 0, 0, 0], ["Fe", "1g", 0.5, 0, 0.5], ["Pd", "1f", 0, 0.5, 0.5], ["O", "2m", 0.2159, 0, 0.6631], ["O", "2n", 0.2748, 0.5, 0.3341]], "relaxed_in": "r²SCAN+U (U = 2.5 eV on Fe)", "starting_structure": "a calculated one, made by putting other elements into a structure from the Materials Project or the Crystallography Open Database and relaxing it with the learned potential PET-OMat"}, "values": {"mean_charges_e": {"K": 0.87, "Fe": 1.91, "Pd": 1.44, "O": -1.05}, "charges_of_unlike_sites_e": {"O1": -0.97, "O2": -1.14}, "mean_basin_volumes_Å3": {"K": 18.8, "Fe": 7.9, "Pd": 11.3, "O": 13.9}}, "ground_state": {"method": "r²SCAN+U", "program": "our DFT code", "energy_above_hull_meV_per_atom": 0, "magnetic_order": "antiferromagnetic"}, "notes_on_the_results": {"notes": ["The basins leave out 6% of the cell, where the density is under 0.001 electrons per bohr³.", "The remaining notes are on the crystal's structure and ground state.", "The crystal's relaxation began in space group P-1 with 7 atoms in the primitive cell, and ended within 0.03 Å of the higher symmetry of space group P2/m."]}, "run_times": {"this_property": ["Our DFT code, r²SCAN+U single point with Bader charges (14 atoms, 180 k-points, spin-polarised): 14 s on 16 vCPUs (AMD EPYC)."]}}